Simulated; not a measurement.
{"formula": "Pb2SBr2", "space_group": "Cmcm", "property": "orbital make-up of the electronic states", "method": {"name": "r²SCAN+rVV10, with Löwdin's projections of the states", "program": "our DFT code", "known_error": "In our tests on 61 crystals, our DFT code and VASP agreed within 0.05 eV on a centre and 1 point on a share nine times in ten, but another choice of orbitals often changes a share by 10 to 60% of itself, and typically moves a centre by 0.1 eV, or by 0.3 for an early metal's d and 0.7 for a metal's p."}, "notes": ["Our DFT code projects the states on free atoms' orbitals, made orthogonal by Löwdin's method, and our own script averages over energy, so counts and shares are approximate.", "A shell's centre is the mean energy of the middle 80% of its filled states, over all its element's atoms, and its marks are the means around their 10% and 90% points. Its count includes its share of the bonds, so a formally empty shell has one too.", "Energies are from the valence-band top, and states are counted down to −17 eV. A shell may have gaps between its marks, so its centre is a mean and needn't be a level. Weight in a distant band can pull a mark far out, and the centre too.", "The shares of the highest filled and the lowest empty state are means over any states that are degenerate with them. Those within 0.3 eV can differ, since a flatter band nearby can outweigh that state.", "The rest of the states lies in shells that aren't named, such as most elements' outer s, or in no orbital, as between the atoms.", "These states are calculated without spin–orbit coupling, which would split Br 4p and Pb 6p.", "The remaining notes are on the crystal's structure and ground state.", "Without spin–orbit coupling, the gap in r²SCAN+rVV10 of a compound of Pb, Bi or Po can be far wider than the real one, as it is in PbTe and Bi₂Te₃.", "With spin–orbit coupling a gap in r²SCAN+rVV10 is usually too narrow, so it needn't be nearer the real one than the gap without."], "values": {"filled_shells": {"Pb 6s": {"electrons_per_atom": 2.0, "centre_eV": -6.98, "lower_mark_eV": -8.9, "upper_mark_eV": -1.3}, "Pb 6p": {"electrons_per_atom": 1.4, "centre_eV": null, "lower_mark_eV": null, "upper_mark_eV": -1.4}, "S 3p": {"electrons_per_atom": 4.7, "centre_eV": -1.78, "lower_mark_eV": -5.2, "upper_mark_eV": -0.3}, "Br 4p": {"electrons_per_atom": 5.4, "centre_eV": -2.6, "lower_mark_eV": -4.1, "upper_mark_eV": -1.5}}, "shares_within_0.3_eV_of_the_valence_band_top_percent": {"S 3p": 63, "Pb 6s": 16, "Br 4p": 15, "Pb 6p": 3, "the rest": 2}, "shares_within_0.3_eV_of_the_conduction_band_bottom_percent": {"Pb 6p": 81, "Br 4p": 4, "S 3p": 2, "Pb 6s": 1, "the rest": 12}, "shares_of_the_highest_filled_state_percent": {"S 3p": 59, "Br 4p": 19, "Pb 6s": 19, "Pb 6p": 2, "the rest": 2}, "shares_of_the_lowest_empty_state_percent": {"Pb 6p": 85, "S 3p": 1, "the rest": 14}}, "structure": {"cell": {"a": 4.23, "b": 14.122, "c": 10.349}, "sites": [["Pb", "4a", 0, 0, 0], ["Pb", "4c", 0, 0.2895, 0.25], ["S", "4c", 0, 0.9122, 0.25], ["Br", "8f", 0, 0.3508, 0.5603]], "relaxed_in": "r²SCAN+rVV10", "starting_structure": "a calculated one, made by putting other elements into a structure from the Materials Project or the Crystallography Open Database and relaxing it with the learned potential PET-OMat"}, "ground_state": {"method": "r²SCAN+rVV10", "program": "our DFT code", "energy_above_hull_meV_per_atom": 29, "magnetic_order": "none"}, "notes_on_the_results": {"notes": ["Part of Pb 6p lies far down, among the s bands, which pull its lower mark down to −13.2 eV, and can pull its centre too, which comes out at −3.94 eV, so neither is given as a value."]}, "run_times": {"this_property": ["Our DFT code, r²SCAN+rVV10 single point with density of states (10 atoms, 108 k-points, 1,176-point k-mesh for the density of states): 46 s on 16 vCPUs (Intel Xeon)."]}}